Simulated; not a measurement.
{"material": "amorphous SiO₂/largely crystalline HfO₂ with an oxide layer of 75% Sn and 25% Ga", "family": "dipole layers between amorphous silica and largely crystalline hafnia", "design": {"dopant": "Sn", "codopant": "Ga", "share": 25}, "added_cations_1e14_per_cm2": {"Ga": 1.81, "Sn": 5.44}, "method": "Learned potentials made this structure. NEP89 quenched the two films, and PET-MAD relaxed them, and then, with every mass set to 25 u, melted the middle of the stack at 5000 K, held it at 3200 K for 4.5 ps, cooled it to 1400 K in 9 ps and then to 100 K, and relaxed it. r²SCAN at 500 eV (PAW, Γ point, dipole correction) then relaxed it for up to 12 steps, towards 0.12 eV/Å. Atoms tagged 0 stayed where the potentials put them, and those tagged 2 moved as one body. The undoped stacks' and crystalline oxides' values were calculated beforehand in the DFT code, with the same PAW files. A threshold shift is the vacuum step of a blank, which is the same stack with a layer of HfO₂, less this stack's.", "check_against_measurements": "This method missed its check: for six elements, differences between mean shifts were 0.32 V off, where 0.25 was allowed and predicting no change gives 0.44. That supports a large change's direction, and not its size. The other quantities are unchecked. No measured shift was compared for Ga. No measured shift was compared for Sn.", "limits": "There is no silicon channel, gate metal or fixed charge, and the layer was put at the interface by hand. The potentials have no explicit long-range electrostatics. PET-MAD's energies favour large dipoles more than r²SCAN's do, so it probably exaggerates differences between layers. The slab's free faces can set its gap. The melt's height is fixed by an assumed volume for each oxide, which the added thickness mostly repeats.", "note": "This is one small glass. Its step scatters from glass to glass by 0.6 to 1.2 V, depending on the layer, so only the mean of many is a prediction. A state's shares are as the DFT code divides it among the atoms, and another division would give other shares.", "zero_of_the_shifts": "The blank only adds HfO₂ to HfO₂, which should shift nothing, yet its vacuum step lies 0.26 ± 0.05 V from that of the stack with no layer, for an unknown cause. So the zero of these shifts is unsure by about that much, and those from the blank were mostly more negative than the measured ones.", "threshold_shift_of_all_cells_V": {"mean": 0.114, "standard_error": 0.069, "cells": 120, "mean_from_the_stack_with_no_layer": 0.375}, "left_out_of_the_mean_because": "the gap was under 0.2 eV", "r2SCAN": {"vacuum_step_hafnia_less_silica_eV": -3.125, "slab_gap_eV": 0.014, "highest_filled_state_shares": {"O": 0.89, "Si": 0.03, "Hf": 0.0, "Sn": 0.07, "Ga": 0.0}, "lowest_empty_state_shares": {"O": 0.6, "Si": 0.01, "Hf": 0.02, "Sn": 0.37, "Ga": 0.0}, "threshold_shift_V": 1.954, "largest_force_left_eV_per_angstrom": 0.103, "dopants": {"Ga": {"effective_coordination_number": 4.16, "oxygen_bond_angstrom": 1.866, "share_of_its_oxygens_on_Si": 0.56, "share_of_its_oxygens_on_Hf": 0.44}, "Sn": {"effective_coordination_number": 4.7, "oxygen_bond_angstrom": 2.026, "share_of_its_oxygens_on_Si": 0.33, "share_of_its_oxygens_on_Hf": 0.62}}, "Si_O_Si_bridges": 42, "oxygens_on_one_Si": 13, "O_O_bonds": 0}, "structure_from_the_learned_potentials": {"cell_angstrom": [10.5, 10.5, 29.0], "elements": "O O O O O Si Si O O O O O O O Si O O Si O O O Si Si Si Si O O Si O O O Si O Si O O O O O O O Si O O O Si O Si O O Si Si O O Si O Si O O Si Si O O O Si O Si O O Si O Si Hf Hf Hf Hf Hf O O O O Hf O O Hf O Hf Hf Hf O O O O Hf O Hf O O O O O O O O O O O O O O O Hf Hf O Hf O Hf O O O Hf O Hf O O O O Hf O Hf O Hf Hf Hf O O O O O O O O O Hf O O O Sn Sn O O Sn O O O O Ga Sn Ga O O Sn Sn O O O O", "tags": "11101111001111100001111010001011000001101101100001000001001011000110000121212121212221212211122211122221221121121221221211112211111121221221221111111111111111111111111", "positions_angstrom": [[3.453, 10.121, 16.34], [2.33, 7.678, 10.394], [2.124, 4.962, 10.089], [6.349, 4.383, 5.753], [6.827, 9.007, 9.248], [2.646, 6.228, 11.004], [2.868, 4.376, 15.512], [4.244, 6.03, 11.04], [3.03, 7.819, 6.106], [0.044, 4.913, 8.484], [10.249, 0.36, 9.886], [8.271, 3.511, 12.086], [7.944, 9.751, 11.564], [6.064, 7.882, 11.468], [1.221, 10.269, 13.444], [4.617, 9.996, 6.274], [5.6, 1.878, 5.76], [1.66, 4.864, 8.54], [2.139, 3.711, 7.508], [1.958, 6.196, 12.472], [1.034, 2.879, 19.865], [6.769, 3.681, 11.543], [2.456, 8.942, 9.406], [7.954, 4.515, 6.018], [5.784, 6.444, 10.803], [3.749, 8.804, 8.454], [10.024, 2.492, 7.439], [2.183, 3.877, 5.887], [6.429, 2.973, 10.101], [4.959, 3.397, 7.833], [0.126, 9.661, 12.409], [9.526, 2.719, 11.41], [3.728, 3.622, 5.457], [8.817, 10.15, 6.154], [9.662, 0.844, 5.422], [1.021, 2.878, 5.292], [1.15, 9.013, 8.452], [1.671, 4.69, 18.26], [6.281, 6.463, 9.249], [2.187, 6.271, 7.945], [6.036, 9.87, 16.285], [4.669, 2.849, 13.804], [5.723, 0.973, 8.232], [9.612, 8.654, 10.169], [2.521, 10.327, 10.16], [6.803, 7.678, 8.304], [1.872, 5.429, 5.478], [10.202, 9.527, 8.936], [5.679, 7.827, 7.135], [1.746, 4.257, 14.374], [5.149, 3.364, 6.205], [10.038, 2.383, 5.811], [9.385, 9.998, 7.655], [8.171, 4.303, 7.633], [5.798, 0.552, 6.65], [4.004, 2.142, 10.023], [9.48, 3.697, 8.381], [8.848, 3.365, 5.271], [9.287, 1.216, 11.888], [4.233, 8.568, 6.94], [6.576, 9.308, 10.86], [9.298, 3.078, 9.832], [7.244, 10.468, 6.27], [8.555, 5.945, 5.501], [9.135, 7.288, 6.22], [6.615, 5.278, 11.509], [5.287, 2.349, 9.076], [8.223, 7.359, 7.579], [0.26, 7.228, 6.398], [1.817, 6.752, 6.433], [8.934, 8.699, 5.419], [9.53, 10.165, 11.263], [0.963, 1.244, 23.292], [5.304, 4.85, 19.672], [3.558, 2.994, 22.208], [0.035, 8.259, 19.633], [8.806, 6.494, 22.184], [5.561, 6.821, 15.967], [2.442, 4.742, 21.912], [6.396, 10.13, 19.593], [7.686, 4.745, 21.9], [2.514, 2.838, 18.427], [4.929, 2.998, 23.681], [7.371, 9.988, 23.718], [6.223, 1.242, 23.304], [9.144, 9.902, 20.011], [3.559, 6.496, 22.205], [7.845, 2.977, 18.243], [8.804, 9.994, 22.183], [2.115, 2.991, 23.729], [6.391, 2.996, 19.76], [4.073, 8.157, 18.018], [6.82, 4.89, 18.27], [6.223, 4.744, 23.301], [10.173, 2.993, 23.659], [0.968, 4.741, 23.294], [6.954, 8.234, 18.18], [2.736, 10.274, 12.864], [1.516, 8.345, 17.622], [4.968, 1.25, 21.722], [4.968, 8.244, 21.721], [7.372, 6.494, 23.715], [2.114, 6.494, 23.721], [7.405, 3.506, 16.251], [7.688, 8.243, 21.897], [10.215, 1.247, 21.703], [3.83, 3.062, 20.032], [9.4, 4.537, 17.958], [10.216, 8.248, 21.704], [7.924, 6.095, 16.297], [9.589, 7.761, 17.917], [6.225, 8.241, 23.299], [5.998, 5.013, 16.354], [7.371, 2.995, 23.717], [0.967, 8.245, 23.292], [6.369, 6.57, 19.973], [3.556, 9.997, 22.204], [4.927, 9.997, 23.676], [3.976, 1.288, 18.107], [2.113, 9.994, 23.725], [2.66, 10.023, 18.292], [1.17, 9.899, 19.772], [5.309, 1.304, 19.631], [3.854, 9.98, 20.014], [10.174, 6.495, 23.659], [4.927, 6.495, 23.681], [1.187, 6.591, 19.691], [5.412, 8.308, 19.609], [8.968, 1.266, 18.116], [2.694, 6.446, 18.254], [3.806, 6.431, 20.012], [0.076, 4.688, 19.606], [8.804, 2.994, 22.184], [10.376, 1.131, 19.563], [2.44, 1.246, 21.909], [10.216, 4.742, 21.706], [3.349, 2.452, 12.895], [2.442, 8.247, 21.911], [4.966, 4.748, 21.722], [9.058, 3.036, 20.048], [10.171, 10.0, 23.658], [7.687, 1.243, 21.906], [4.371, 4.987, 17.858], [7.596, 10.13, 17.666], [2.694, 5.929, 16.048], [8.964, 9.747, 16.27], [9.124, 6.416, 20.042], [9.335, 4.688, 15.688], [4.585, 8.49, 15.903], [6.438, 1.427, 17.71], [1.189, 9.075, 14.658], [10.415, 8.477, 16.17], [0.176, 6.742, 15.219], [4.431, 4.24, 14.795], [5.471, 10.438, 11.184], [0.901, 1.221, 14.069], [1.462, 2.776, 13.31], [1.935, 7.019, 14.238], [4.916, 0.913, 16.413], [5.812, 3.13, 12.736], [0.449, 3.27, 11.919], [3.688, 0.741, 11.404], [8.011, 6.545, 18.32], [1.397, 1.146, 18.072], [2.835, 3.113, 16.473], [5.076, 1.717, 14.84], [3.685, 7.885, 14.272]]}, "structure_after_r2SCAN": {"cell_angstrom": [10.5, 10.5, 29.0], "elements": "O O O O O Si Si O O O O O O O Si O O Si O O O Si Si Si Si O O Si O O O Si O Si O O O O O O O Si O O O Si O Si O O Si Si O O Si O Si O O Si Si O O O Si O Si O O Si O Si Hf Hf Hf Hf Hf O O O O Hf O O Hf O Hf Hf Hf O O O O Hf O Hf O O O O O O O O O O O O O O O Hf Hf O Hf O Hf O O O Hf O Hf O O O O Hf O Hf O Hf Hf Hf O O O O O O O O O Hf O O O Sn Sn O O Sn O O O O Ga Sn Ga O O Sn Sn O O O O", "tags": "11101111001111100001111010001011000001101101100001000001001011000110000121212121212221212211122211122221221121121221221211112211111121221221221111111111111111111111111", "positions_angstrom": [[3.623, 9.781, 16.016], [2.353, 7.617, 10.393], [2.173, 4.871, 10.057], [6.349, 4.383, 5.753], [6.838, 8.984, 9.284], [2.697, 6.139, 10.929], [2.916, 4.09, 15.323], [4.289, 5.951, 10.998], [3.03, 7.819, 6.106], [0.044, 4.913, 8.484], [10.317, 0.304, 9.95], [8.317, 3.439, 12.083], [7.997, 9.558, 11.629], [6.062, 7.808, 11.501], [1.344, 10.013, 13.359], [4.617, 9.996, 6.274], [5.6, 1.878, 5.76], [1.66, 4.864, 8.54], [2.139, 3.711, 7.508], [1.958, 5.967, 12.364], [1.227, 2.505, 19.568], [6.839, 3.642, 11.455], [2.455, 8.886, 9.395], [7.954, 4.515, 6.018], [5.822, 6.381, 10.79], [3.749, 8.804, 8.454], [10.024, 2.492, 7.439], [2.183, 3.877, 5.887], [6.504, 2.98, 10.01], [4.959, 3.397, 7.833], [0.167, 9.535, 12.362], [9.521, 2.594, 11.367], [3.728, 3.622, 5.457], [8.817, 10.15, 6.154], [9.662, 0.844, 5.422], [1.021, 2.878, 5.292], [1.15, 9.013, 8.452], [1.913, 4.333, 18.018], [6.312, 6.446, 9.25], [2.187, 6.271, 7.945], [6.213, 9.574, 15.97], [4.738, 2.655, 13.633], [5.723, 0.973, 8.232], [9.608, 8.603, 10.145], [2.495, 10.278, 10.158], [6.803, 7.678, 8.304], [1.872, 5.429, 5.478], [10.202, 9.527, 8.936], [5.679, 7.827, 7.135], [1.664, 3.959, 14.315], [5.149, 3.364, 6.205], [10.038, 2.383, 5.811], [9.385, 9.998, 7.655], [8.171, 4.303, 7.633], [5.798, 0.552, 6.65], [4.08, 2.091, 10.052], [9.48, 3.697, 8.381], [8.848, 3.365, 5.271], [9.196, 1.1, 11.868], [4.233, 8.568, 6.94], [6.601, 9.219, 10.893], [9.302, 3.025, 9.82], [7.244, 10.468, 6.27], [8.555, 5.945, 5.501], [9.135, 7.288, 6.22], [6.679, 5.24, 11.521], [5.311, 2.348, 9.046], [8.223, 7.359, 7.579], [0.26, 7.228, 6.398], [1.817, 6.752, 6.433], [8.934, 8.699, 5.419], [9.547, 10.055, 11.268], [1.154, 0.858, 22.963], [5.504, 4.464, 19.338], [3.748, 2.608, 21.878], [0.22, 7.911, 19.333], [8.997, 6.108, 21.855], [5.708, 6.454, 15.708], [2.632, 4.357, 21.582], [6.572, 9.814, 19.266], [7.877, 4.359, 21.57], [2.697, 2.455, 18.137], [5.119, 2.612, 23.352], [7.561, 9.602, 23.388], [6.413, 0.856, 22.974], [9.324, 9.517, 19.656], [3.749, 6.11, 21.875], [8.093, 2.624, 17.927], [8.995, 9.608, 21.854], [2.306, 2.606, 23.399], [6.621, 2.653, 19.459], [4.25, 7.809, 17.694], [7.039, 4.497, 17.908], [6.414, 4.358, 22.972], [10.364, 2.608, 23.33], [1.158, 4.355, 22.965], [7.104, 7.935, 17.86], [2.844, 10.039, 12.784], [1.658, 7.989, 17.34], [5.159, 0.864, 21.393], [5.159, 7.858, 21.391], [7.562, 6.108, 23.386], [2.304, 6.108, 23.392], [7.818, 3.268, 15.808], [7.878, 7.857, 21.567], [10.406, 0.861, 21.373], [4.045, 2.696, 19.704], [9.706, 4.129, 17.546], [10.406, 7.862, 21.375], [8.088, 5.86, 16.021], [9.752, 7.344, 17.65], [6.415, 7.855, 22.97], [6.161, 4.675, 16.009], [7.562, 2.609, 23.388], [1.158, 7.859, 22.962], [6.564, 6.214, 19.589], [3.747, 9.611, 21.874], [5.118, 9.611, 23.346], [4.167, 0.92, 17.804], [2.303, 9.609, 23.396], [2.841, 9.656, 17.974], [1.368, 9.538, 19.472], [5.51, 0.993, 19.322], [4.042, 9.587, 19.683], [10.365, 6.109, 23.329], [5.118, 6.11, 23.351], [1.372, 6.24, 19.412], [5.575, 7.992, 19.294], [9.172, 0.904, 17.806], [2.867, 6.113, 17.994], [4.02, 6.051, 19.693], [0.29, 4.331, 19.299], [8.995, 2.609, 21.855], [10.587, 0.754, 19.243], [2.63, 0.86, 21.58], [10.406, 4.356, 21.377], [3.384, 2.199, 12.832], [2.633, 7.862, 21.582], [5.156, 4.363, 21.392], [9.255, 2.708, 19.684], [10.362, 9.614, 23.328], [7.877, 0.857, 21.577], [4.592, 4.605, 17.51], [7.764, 9.834, 17.37], [2.775, 5.652, 15.844], [9.102, 9.386, 15.988], [9.302, 5.996, 19.713], [9.502, 4.535, 15.508], [4.808, 8.175, 15.605], [6.648, 1.165, 17.376], [1.303, 8.708, 14.489], [10.512, 8.103, 15.945], [0.244, 6.341, 15.002], [4.436, 4.054, 14.555], [5.562, 10.385, 11.279], [1.008, 0.921, 14.078], [1.492, 2.454, 13.241], [2.09, 6.76, 14.094], [5.062, 0.581, 16.107], [5.834, 3.017, 12.566], [0.493, 3.007, 11.875], [3.755, 0.618, 11.332], [8.105, 6.245, 18.076], [1.58, 0.774, 17.757], [2.98, 2.767, 16.194], [5.308, 1.628, 14.703], [3.862, 7.551, 14.025]]}, "run_times": ["melt and quench of 2 cells with the learned potential PET-MAD, 64 runs (167 atoms): 2,105 to 6,058 s each on 4 vCPUs (AMD EPYC, Intel Xeon).", "r²SCAN relaxation, 128 runs (167 atoms): 113 to 1,350 s each on 16 vCPUs (AMD EPYC, Intel Xeon).", "HSE06 single point, 4 runs (167 atoms): 551 to 1,048 s each on 16 vCPUs (Intel Xeon)."]}